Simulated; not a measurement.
{"formula": "C4H8Cl2CoO2", "space_group": "C2/c", "property": "infrared spectrum", "method": {"name": "r²SCAN+rVV10, from the harmonic vibrations at Γ and the Born charges, with those charges from Berry phases, and with the electronic permittivity in HSE06", "program": "dft", "known_error": "In our tests of r²SCAN on 200 measured infrared and Raman lines of 41 crystals, half of the frequencies were within 1.6% and nine in ten within 7%, soft ones worst, but no intensity was compared with a measurement; none of those tests was on a magnet."}, "notes": ["In our tests HSE06's electronic permittivity was 5% below the measured one in MnO, and 7 to 25% below PBEsol+U's in four oxides.", "By symmetry, the optical modes are 25Ag + 26Bg, seen in Raman spectra alone; and 24Au + 24Bu, seen in infrared spectra alone.", "Only a few kinds of bond are examined in naming a mode's motion, so it may also stretch others.", "The lines are at their harmonic, transverse frequencies. Stability away from Γ wasn't calculated. Intensities are areas, averaged over directions and for a mole of the formula as it's written. A relative one has the largest as 100, and is null where symmetry forbids the line. Brackets give the direction of the field that is absorbed. Only the main shares of the kinetic energy are given.", "Harmonic stretches of bonds to H lie several per cent above the real ones.", "The remaining notes are on the crystal's structure and ground state.", "Without a U, the gap in r²SCAN+rVV10 of a compound with moments on an open d shell can be several times too narrow.", "r²SCAN+rVV10 can choose the wrong magnetic order, or give one to a crystal that really has none."], "caution": "Some of these results are doubtful; see the notes after them.", "structure": {"cell": {"a": 8.14, "b": 13.801, "c": 6.37, "beta": 103.77}, "sites": [["Co", "4e", 0, 0.0543, 0.25], ["H", "8f", 0.0495, 0.2467, 0.0378], ["H", "8f", 0.1128, 0.2165, 0.695], ["H", "8f", 0.1267, 0.3922, 0.6164], ["H", "8f", 0.1461, 0.3663, 0.3495], ["C", "8f", 0.0866, 0.2425, 0.5282], ["C", "8f", 0.1697, 0.3389, 0.5154], ["O", "8f", 0.1504, 0.1712, 0.4025], ["Cl", "8f", 0.1772, 0.0589, 0.9861]], "relaxed_in": "r²SCAN+rVV10", "starting_structure": "a measured one from the Crystallography Open Database"}, "values": {"infrared_active_lines": 48, "strongest_line_cm-1": 862, "its_intensity_km_per_mol": 217, "total_intensity_km_per_mol": 1577, "highest_polar_longitudinal_frequency_cm-1": 3128, "lines": [{"frequency_cm-1": 76, "symmetry": "Bu (⊥ b)", "relative_intensity": 0, "raman_active": false, "kinetic_energy": "C 37%, Cl 29%, O 23%", "motion": "shifts C₄H₈O₂ groups"}, {"frequency_cm-1": 81, "symmetry": "Bg", "relative_intensity": null, "raman_active": true, "kinetic_energy": "C 27%, Cl 25%, O 24%", "motion": "turns C₄H₈O₂ groups"}, {"frequency_cm-1": 104, "symmetry": "Ag", "relative_intensity": null, "raman_active": true, "kinetic_energy": "C 44%, Cl 27%, H 18%", "motion": "turns C₄H₈O₂ groups"}, {"frequency_cm-1": 106, "symmetry": "Bg", "relative_intensity": null, "raman_active": true, "kinetic_energy": "Cl 29%, C 28%, O 23%", "motion": "turns C₄H₈O₂ groups"}, {"frequency_cm-1": 113, "symmetry": "Bu (⊥ b)", "relative_intensity": 8, "raman_active": false, "kinetic_energy": "Cl 45%, C 27%, O 16%"}, {"frequency_cm-1": 125, "symmetry": "Au (∥ b)", "relative_intensity": 0, "raman_active": false, "kinetic_energy": "Cl 49%, C 26%"}, {"frequency_cm-1": 128, "symmetry": "Ag", "relative_intensity": null, "raman_active": true, "kinetic_energy": "Cl 78%"}, {"frequency_cm-1": 132, "symmetry": "Bg", "relative_intensity": null, "raman_active": true, "kinetic_energy": "Cl 50%, C 35%"}, {"frequency_cm-1": 141, "symmetry": "Bu (⊥ b)", "relative_intensity": 35, "raman_active": false, "kinetic_energy": "Co 52%, Cl 33%"}, {"frequency_cm-1": 141, "symmetry": "Bg", "relative_intensity": null, "raman_active": true, "kinetic_energy": "Co 56%, Cl 15%"}, {"frequency_cm-1": 153, "symmetry": "Au (∥ b)", "relative_intensity": 0, "raman_active": false, "kinetic_energy": "C 40%, Cl 25%, O 22%", "motion": "shifts C₄H₈O₂ groups"}, {"frequency_cm-1": 163, "symmetry": "Bg", "relative_intensity": null, "raman_active": true, "kinetic_energy": "Co 53%, Cl 31%"}, {"frequency_cm-1": 165, "symmetry": "Au (∥ b)", "relative_intensity": 0, "raman_active": false, "kinetic_energy": "Cl 45%, C 30%, O 17%"}, {"frequency_cm-1": 167, "symmetry": "Ag", "relative_intensity": null, "raman_active": true, "kinetic_energy": "Co 67%, Cl 21%"}, {"frequency_cm-1": 171, "symmetry": "Ag", "relative_intensity": null, "raman_active": true, "kinetic_energy": "C 38%, O 28%, H 17%", "motion": "turns C₄H₈O₂ groups"}, {"frequency_cm-1": 175, "symmetry": "Bu (⊥ b)", "relative_intensity": 4, "raman_active": false, "kinetic_energy": "C 38%, Cl 32%, O 23%", "motion": "shifts C₄H₈O₂ groups"}, {"frequency_cm-1": 178, "symmetry": "Au (∥ b)", "relative_intensity": 7, "raman_active": false, "kinetic_energy": "Cl 61%, C 19%"}, {"frequency_cm-1": 179, "symmetry": "Ag", "relative_intensity": null, "raman_active": true, "kinetic_energy": "Cl 71%"}, {"frequency_cm-1": 204, "symmetry": "Bu (⊥ b)", "relative_intensity": 53, "raman_active": false, "kinetic_energy": "Cl 66%, Co 20%"}, {"frequency_cm-1": 211, "symmetry": "Bg", "relative_intensity": null, "raman_active": true, "kinetic_energy": "Cl 76%"}, {"frequency_cm-1": 229, "symmetry": "Bg", "relative_intensity": null, "raman_active": true, "kinetic_energy": "Co 34%, C 25%, O 21%"}, {"frequency_cm-1": 233, "symmetry": "Ag", "relative_intensity": null, "raman_active": true, "kinetic_energy": "C 40%, O 30%", "motion": "turns C₄H₈O₂ groups"}, {"frequency_cm-1": 235, "symmetry": "Bg", "relative_intensity": null, "raman_active": true, "kinetic_energy": "Cl 63%, Co 33%"}, {"frequency_cm-1": 243, "symmetry": "Ag", "relative_intensity": null, "raman_active": true, "kinetic_energy": "Cl 73%, Co 18%"}, {"frequency_cm-1": 244, "symmetry": "Au (∥ b)", "relative_intensity": 52, "raman_active": false, "kinetic_energy": "Co 51%, Cl 25%"}, {"frequency_cm-1": 253, "symmetry": "Au (∥ b)", "relative_intensity": 3, "raman_active": false, "kinetic_energy": "Cl 62%, C 22%"}, {"frequency_cm-1": 256, "symmetry": "Bu (⊥ b)", "relative_intensity": 32, "raman_active": false, "kinetic_energy": "Co 60%, Cl 29%"}, {"frequency_cm-1": 298, "symmetry": "Bu (⊥ b)", "relative_intensity": 17, "raman_active": false, "kinetic_energy": "H 36%, O 33%, C 29%", "motion": "bends C₄H₈O₂ groups"}, {"frequency_cm-1": 307, "symmetry": "Au (∥ b)", "relative_intensity": 2, "raman_active": false, "kinetic_energy": "O 39%, H 34%, C 26%", "motion": "bends C₄H₈O₂ groups"}, {"frequency_cm-1": 324, "symmetry": "Au (∥ b)", "relative_intensity": 9, "raman_active": false, "kinetic_energy": "H 42%, C 37%, O 21%", "motion": "bends C₄H₈O₂ groups"}, {"frequency_cm-1": 333, "symmetry": "Bu (⊥ b)", "relative_intensity": 6, "raman_active": false, "kinetic_energy": "H 41%, C 35%, O 22%", "motion": "bends C₄H₈O₂ groups"}, {"frequency_cm-1": 455, "symmetry": "Ag", "relative_intensity": null, "raman_active": true, "kinetic_energy": "H 49%, C 28%, O 23%", "motion": "bends C₄H₈O₂ groups"}, {"frequency_cm-1": 461, "symmetry": "Bg", "relative_intensity": null, "raman_active": true, "kinetic_energy": "H 49%, C 27%, O 23%", "motion": "bends C₄H₈O₂ groups"}, {"frequency_cm-1": 482, "symmetry": "Bg", "relative_intensity": null, "raman_active": true, "kinetic_energy": "C 55%, H 34%", "motion": "bends C₄H₈O₂ groups"}, {"frequency_cm-1": 491, "symmetry": "Bg", "relative_intensity": null, "raman_active": true, "kinetic_energy": "O 60%, C 31%", "motion": "bends C₄H₈O₂ groups"}, {"frequency_cm-1": 504, "symmetry": "Ag", "relative_intensity": null, "raman_active": true, "kinetic_energy": "O 45%, C 38%, H 16%", "motion": "bends C₄H₈O₂ groups"}, {"frequency_cm-1": 512, "symmetry": "Ag", "relative_intensity": null, "raman_active": true, "kinetic_energy": "C 51%, O 25%, H 24%", "motion": "bends C₄H₈O₂ groups"}, {"frequency_cm-1": 619, "symmetry": "Bu (⊥ b)", "relative_intensity": 10, "raman_active": false, "kinetic_energy": "H 61%, O 21%, C 18%", "motion": "bends C₄H₈O₂ groups"}, {"frequency_cm-1": 645, "symmetry": "Au (∥ b)", "relative_intensity": 16, "raman_active": false, "kinetic_energy": "H 61%, O 20%, C 19%", "motion": "bends C₄H₈O₂ groups"}, {"frequency_cm-1": 831, "symmetry": "Bg", "relative_intensity": null, "raman_active": true, "kinetic_energy": "C 53%, O 28%, H 19%"}, {"frequency_cm-1": 840, "symmetry": "Ag", "relative_intensity": null, "raman_active": true, "kinetic_energy": "C 52%, O 27%, H 21%"}, {"frequency_cm-1": 853, "symmetry": "Bg", "relative_intensity": null, "raman_active": true, "kinetic_energy": "H 52%, C 33%, O 16%", "motion": "bends C₄H₈O₂ groups"}, {"frequency_cm-1": 860, "symmetry": "Ag", "relative_intensity": null, "raman_active": true, "kinetic_energy": "H 53%, C 31%, O 16%", "motion": "bends C₄H₈O₂ groups"}, {"frequency_cm-1": 862, "symmetry": "Bu (⊥ b)", "relative_intensity": 100, "raman_active": false, "kinetic_energy": "C 42%, O 38%, H 21%", "motion": "stretches C–O symmetrically"}, {"frequency_cm-1": 877, "symmetry": "Au (∥ b)", "relative_intensity": 86, "raman_active": false, "kinetic_energy": "C 40%, O 39%, H 21%", "motion": "stretches C–O symmetrically"}, {"frequency_cm-1": 909, "symmetry": "Bu (⊥ b)", "relative_intensity": 15, "raman_active": false, "kinetic_energy": "C 41%, H 36%, O 23%"}, {"frequency_cm-1": 910, "symmetry": "Au (∥ b)", "relative_intensity": 0, "raman_active": false, "kinetic_energy": "C 41%, H 36%, O 23%"}, {"frequency_cm-1": 1024, "symmetry": "Bg", "relative_intensity": null, "raman_active": true, "kinetic_energy": "C 51%, H 43%"}, {"frequency_cm-1": 1035, "symmetry": "Ag", "relative_intensity": null, "raman_active": true, "kinetic_energy": "C 53%, H 40%"}, {"frequency_cm-1": 1053, "symmetry": "Bu (⊥ b)", "relative_intensity": 6, "raman_active": false, "kinetic_energy": "C 50%, H 40%", "motion": "bends C₄H₈O₂ groups"}, {"frequency_cm-1": 1058, "symmetry": "Au (∥ b)", "relative_intensity": 2, "raman_active": false, "kinetic_energy": "C 51%, H 39%", "motion": "bends C₄H₈O₂ groups"}, {"frequency_cm-1": 1071, "symmetry": "Bg", "relative_intensity": null, "raman_active": true, "kinetic_energy": "C 52%, O 36%", "motion": "stretches C–O antisymmetrically"}, {"frequency_cm-1": 1075, "symmetry": "Bu (⊥ b)", "relative_intensity": 87, "raman_active": false, "kinetic_energy": "C 53%, H 24%, O 23%", "motion": "stretches C–O antisymmetrically"}, {"frequency_cm-1": 1078, "symmetry": "Ag", "relative_intensity": null, "raman_active": true, "kinetic_energy": "C 52%, O 36%", "motion": "stretches C–O antisymmetrically"}, {"frequency_cm-1": 1097, "symmetry": "Au (∥ b)", "relative_intensity": 23, "raman_active": false, "kinetic_energy": "C 56%, O 25%, H 19%", "motion": "stretches C–O antisymmetrically"}, {"frequency_cm-1": 1106, "symmetry": "Bu (⊥ b)", "relative_intensity": 14, "raman_active": false, "kinetic_energy": "C 54%, H 38%", "motion": "bends C₄H₈O₂ groups"}, {"frequency_cm-1": 1115, "symmetry": "Au (∥ b)", "relative_intensity": 2, "raman_active": false, "kinetic_energy": "C 53%, H 43%", "motion": "bends C₄H₈O₂ groups"}, {"frequency_cm-1": 1133, "symmetry": "Bg", "relative_intensity": null, "raman_active": true, "kinetic_energy": "C 52%, H 42%", "motion": "bends C₄H₈O₂ groups"}, {"frequency_cm-1": 1144, "symmetry": "Ag", "relative_intensity": null, "raman_active": true, "kinetic_energy": "C 52%, H 42%", "motion": "bends C₄H₈O₂ groups"}, {"frequency_cm-1": 1235, "symmetry": "Bg", "relative_intensity": null, "raman_active": true, "kinetic_energy": "H 95%", "motion": "bends C₄H₈O₂ groups"}, {"frequency_cm-1": 1247, "symmetry": "Ag", "relative_intensity": null, "raman_active": true, "kinetic_energy": "H 94%", "motion": "bends C₄H₈O₂ groups"}, {"frequency_cm-1": 1269, "symmetry": "Bu (⊥ b)", "relative_intensity": 17, "raman_active": false, "kinetic_energy": "H 89%", "motion": "bends C₄H₈O₂ groups"}, {"frequency_cm-1": 1271, "symmetry": "Au (∥ b)", "relative_intensity": 4, "raman_active": false, "kinetic_energy": "H 87%", "motion": "bends C₄H₈O₂ groups"}, {"frequency_cm-1": 1319, "symmetry": "Bu (⊥ b)", "relative_intensity": 4, "raman_active": false, "kinetic_energy": "H 79%", "motion": "bends C₄H₈O₂ groups"}, {"frequency_cm-1": 1329, "symmetry": "Au (∥ b)", "relative_intensity": 0, "raman_active": false, "kinetic_energy": "H 79%", "motion": "bends C₄H₈O₂ groups"}, {"frequency_cm-1": 1330, "symmetry": "Bg", "relative_intensity": null, "raman_active": true, "kinetic_energy": "H 85%", "motion": "bends C₄H₈O₂ groups"}, {"frequency_cm-1": 1332, "symmetry": "Ag", "relative_intensity": null, "raman_active": true, "kinetic_energy": "H 84%", "motion": "bends C₄H₈O₂ groups"}, {"frequency_cm-1": 1352, "symmetry": "Bg", "relative_intensity": null, "raman_active": true, "kinetic_energy": "H 83%", "motion": "bends C₄H₈O₂ groups"}, {"frequency_cm-1": 1355, "symmetry": "Ag", "relative_intensity": null, "raman_active": true, "kinetic_energy": "H 83%", "motion": "bends C₄H₈O₂ groups"}, {"frequency_cm-1": 1382, "symmetry": "Bu (⊥ b)", "relative_intensity": 2, "raman_active": false, "kinetic_energy": "H 73%, C 25%", "motion": "bends C₄H₈O₂ groups"}, {"frequency_cm-1": 1387, "symmetry": "Au (∥ b)", "relative_intensity": 0, "raman_active": false, "kinetic_energy": "H 76%, C 22%", "motion": "bends C₄H₈O₂ groups"}, {"frequency_cm-1": 1393, "symmetry": "Bu (⊥ b)", "relative_intensity": 2, "raman_active": false, "kinetic_energy": "H 77%, C 22%", "motion": "bends C₄H₈O₂ groups"}, {"frequency_cm-1": 1396, "symmetry": "Au (∥ b)", "relative_intensity": 0, "raman_active": false, "kinetic_energy": "H 77%, C 22%", "motion": "bends C₄H₈O₂ groups"}, {"frequency_cm-1": 1405, "symmetry": "Bg", "relative_intensity": null, "raman_active": true, "kinetic_energy": "H 66%, C 33%", "motion": "bends C₄H₈O₂ groups"}, {"frequency_cm-1": 1416, "symmetry": "Ag", "relative_intensity": null, "raman_active": true, "kinetic_energy": "H 69%, C 30%", "motion": "bends C₄H₈O₂ groups"}, {"frequency_cm-1": 1457, "symmetry": "Bu (⊥ b)", "relative_intensity": 2, "raman_active": false, "kinetic_energy": "H 93%", "motion": "bends C₄H₈O₂ groups"}, {"frequency_cm-1": 1462, "symmetry": "Bg", "relative_intensity": null, "raman_active": true, "kinetic_energy": "H 93%", "motion": "bends C₄H₈O₂ groups"}, {"frequency_cm-1": 1467, "symmetry": "Ag", "relative_intensity": null, "raman_active": true, "kinetic_energy": "H 93%", "motion": "bends C₄H₈O₂ groups"}, {"frequency_cm-1": 1467, "symmetry": "Au (∥ b)", "relative_intensity": 7, "raman_active": false, "kinetic_energy": "H 92%", "motion": "bends C₄H₈O₂ groups"}, {"frequency_cm-1": 1478, "symmetry": "Bu (⊥ b)", "relative_intensity": 21, "raman_active": false, "kinetic_energy": "H 92%", "motion": "bends C₄H₈O₂ groups"}, {"frequency_cm-1": 1479, "symmetry": "Bg", "relative_intensity": null, "raman_active": true, "kinetic_energy": "H 91%", "motion": "bends C₄H₈O₂ groups"}, {"frequency_cm-1": 1492, "symmetry": "Au (∥ b)", "relative_intensity": 5, "raman_active": false, "kinetic_energy": "H 94%", "motion": "bends C₄H₈O₂ groups"}, {"frequency_cm-1": 1503, "symmetry": "Ag", "relative_intensity": null, "raman_active": true, "kinetic_energy": "H 93%", "motion": "bends C₄H₈O₂ groups"}, {"frequency_cm-1": 3016, "symmetry": "Bu (⊥ b)", "relative_intensity": 26, "raman_active": false, "kinetic_energy": "H 94%", "motion": "stretches C–H"}, {"frequency_cm-1": 3019, "symmetry": "Bg", "relative_intensity": null, "raman_active": true, "kinetic_energy": "H 94%", "motion": "stretches C–H"}, {"frequency_cm-1": 3020, "symmetry": "Au (∥ b)", "relative_intensity": 5, "raman_active": false, "kinetic_energy": "H 94%", "motion": "stretches C–H"}, {"frequency_cm-1": 3020, "symmetry": "Ag", "relative_intensity": null, "raman_active": true, "kinetic_energy": "H 94%", "motion": "stretches C–H"}, {"frequency_cm-1": 3040, "symmetry": "Bg", "relative_intensity": null, "raman_active": true, "kinetic_energy": "H 94%", "motion": "stretches C–H symmetrically"}, {"frequency_cm-1": 3040, "symmetry": "Bu (⊥ b)", "relative_intensity": 21, "raman_active": false, "kinetic_energy": "H 94%", "motion": "stretches C–H symmetrically"}, {"frequency_cm-1": 3044, "symmetry": "Ag", "relative_intensity": null, "raman_active": true, "kinetic_energy": "H 95%", "motion": "stretches C–H symmetrically"}, {"frequency_cm-1": 3047, "symmetry": "Au (∥ b)", "relative_intensity": 3, "raman_active": false, "kinetic_energy": "H 95%", "motion": "stretches C–H symmetrically"}, {"frequency_cm-1": 3117, "symmetry": "Bg", "relative_intensity": null, "raman_active": true, "kinetic_energy": "H 91%", "motion": "stretches C–H"}, {"frequency_cm-1": 3117, "symmetry": "Bu (⊥ b)", "relative_intensity": 6, "raman_active": false, "kinetic_energy": "H 91%", "motion": "stretches C–H"}, {"frequency_cm-1": 3118, "symmetry": "Ag", "relative_intensity": null, "raman_active": true, "kinetic_energy": "H 91%", "motion": "stretches C–H antisymmetrically"}, {"frequency_cm-1": 3118, "symmetry": "Au (∥ b)", "relative_intensity": 0, "raman_active": false, "kinetic_energy": "H 91%", "motion": "stretches C–H"}, {"frequency_cm-1": 3126, "symmetry": "Bg", "relative_intensity": null, "raman_active": true, "kinetic_energy": "H 91%", "motion": "stretches C–H antisymmetrically"}, {"frequency_cm-1": 3128, "symmetry": "Bu (⊥ b)", "relative_intensity": 5, "raman_active": false, "kinetic_energy": "H 91%", "motion": "stretches C–H antisymmetrically"}, {"frequency_cm-1": 3128, "symmetry": "Au (∥ b)", "relative_intensity": 0, "raman_active": false, "kinetic_energy": "H 91%", "motion": "stretches C–H antisymmetrically"}, {"frequency_cm-1": 3129, "symmetry": "Ag", "relative_intensity": null, "raman_active": true, "kinetic_energy": "H 91%", "motion": "stretches C–H antisymmetrically"}]}, "ground_state": {"method": "r²SCAN+rVV10", "program": "dft", "energy_above_hull_meV_per_atom": 171, "magnetic_order": "ferromagnetic", "kind_of_order_is_decided_in_this_method": false}, "notes_on_the_results": {"notes": ["The second strongest line, at 1075 cm⁻¹, is 87% as strong as the strongest, so a small error could make them change places.", "The Born charges, as means over directions and each element's atoms, are 2.08 for Co, 0.04 for H, 0.48 for C, −1.11 for O and −1.03 for Cl. A line's dipole needn't follow from the mean Born charges, since their principal values run from 1.51 to 2.59 for Co, from 0.08 to 1.02 for C, from −1.53 to −0.62 for O and from −1.40 to −0.59 for Cl.", "The remaining notes are on the crystal's structure and ground state.", "The magnetic order is undecided, since the lowest states are too close to rank with confidence."]}, "run_times": {"this_property": ["r²SCAN+rVV10 finite-difference Γ-point phonons with their ground state (34 atoms, 48 k-points, spin-polarised): 3.1 h on 16 vCPUs (Intel Xeon).", "r²SCAN+rVV10 single point with Berry-phase polarisation, 52 runs (34 atoms, 80 k-points, spin-polarised): 10 s to 2.3 min each on 16 vCPUs, summing to 51 min.", "HSE06 single point (34 atoms, 16 k-points, spin-polarised): 24 s on 16 vCPUs (AMD EPYC).", "HSE06 DFPT permittivity and Born charges with their ground state (34 atoms, 16 k-points, further k-points of its own for the field's response, spin-polarised): 7.2 min on 32 vCPUs (Intel Xeon).", "Together these used 68 vCPU-hours."]}}